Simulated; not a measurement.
{"formula": "GaP", "space_group": "F-43m", "property": "the optical frequencies, with the atoms that move in each", "method": {"name": "lattice dynamics at Γ, starting from the crystal as relaxed in PBE0", "program": "our DFT code", "run_in": "PBE0", "as_run": ["Our DFT code calculated the vibrations at Γ by perturbation theory in PBE0, for the relaxed crystal."], "in_general": "The harmonic frequencies at the zone centre of the primitive cell are calculated in the ground state's own method and magnetic order, for a metal or an insulator. They leave out the longitudinal shift, anharmonicity and the rest of the zone, so they can't show that a crystal is stable. Against 15 or more crystals' measurements, r²SCAN's and HSE06's highest frequency was typically 2 or 3% off, more if soft. Our DFT code gives the force constants, or VASP the forces on displaced atoms, from which our own scripts take them. The scripts impose the crystal's symmetry and the acoustic sum rule, and find the modes."}, "notes": ["Our DFT code calculated the vibrations at Γ by perturbation theory in PBE0, for the relaxed crystal."], "values": {"lowest_optical_vibration_at_Γ_in_cm⁻¹": 364, "highest_vibration_at_Γ_without_the_longitudinal_shift_in_cm⁻¹": 364}, "structure": {"cell": {"a": 5.462}, "sites": [["Ga", "4a", 0, 0, 0], ["P", "4c", 0.25, 0.25, 0.25]], "relaxed_in": "PBE0", "starting_structure": "a measured one from the Crystallography Open Database"}, "notes_on_the_results": {"notes": ["Optical vibrations at Γ in cm⁻¹: 364 (×3). Its kinetic energy is 69% P and 31% Ga. In a polar crystal these are the transverse frequencies.", "Each element's frequency in cm⁻¹, if one of its atoms moved in every primitive cell, all in step, with the other atoms held, as a root mean square over sites and directions: Ga 202 and P 303. That leaves out the forces between an atom and its own copies, the nearest 3.9 Å away, so an atom that moved alone could be far faster. The root mean square of all the frequencies at Γ, with the three acoustic ones as zero, is 258 cm⁻¹."]}, "run_times": {"this_calculation": ["Our DFT code, PBE0 DFPT Γ-point phonons with their ground state (2 atoms, 7×7×7 k-mesh): 29 s on 16 vCPUs (Intel Xeon)."]}}